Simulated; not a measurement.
{"formula": "SrZn2O3", "space_group": "Immm", "property": "point defect", "of": {"defect": "Co on Zn's site"}, "method": {"name": "HSE06 supercell at one k-point, with the atoms held where r²SCAN left them after a search in PBEsol, and corrected for its size", "program": "VASP 6.6.1, with our DFT code for the band gap and the permittivities, and pydefect 0.10.1 for the correction", "known_error": "Twelve levels of V to Ni in five semiconductors, none an oxide or halide, lay 0.2 eV too near the valence band on average and up to 0.75."}, "notes": ["Charges from +3 to −1 were calculated, in a supercell of 54 atoms whose images lie 9.6 Å apart. There, at one mean-value k-point, away from Γ, VASP relaxed 27 defect structures with PBEsol, and then, with r²SCAN, the best at each charge that the defect held. A relaxation stops, often at its first step in the second functional, once it is predicted to gain under 4 meV more in the first or 8 meV in the second, and that gain is counted. One that runs out of steps may have up to 50 meV left. The size correction (after Kumagai and Oba) uses a static permittivity of 13 to 31 by axis.", "VASP then ran HSE06 on five of the defect's structures and on the perfect cell, with the atoms held. Those are the states that were stable in r²SCAN or might become so, with any other spin that lay lowest in PBEsol but that neither of the two could hold, and the hybrid hasn't tested any other charge. The valence-band top is the perfect cell's highest level, moved by r²SCAN's step from its k-point to the true top, and the gap of 3.0 eV is HSE06's by our DFT code.", "Where Co has a partly filled d or f shell, its levels are less sure, since its structures and spins come from semilocal functionals, and a hybrid too can misplace such a shell.", "Only the nearest neighbours are listed, so longer bonds may be left out.", "The remaining notes are on the crystal's structure and ground state.", "The gap of an oxide of Zn, Cd, In or tetravalent Sn in r²SCAN is often half the real one."], "caution": "Some of these results are doubtful; see the notes after them.", "values": {"host_band_gap_eV": 2.98, "stable_charges": [1, 0], "transition_levels": [{"charges": "+1/0", "above_valence_band_eV": 1.11, "below_conduction_band_eV": 1.88}]}, "structure": {"cell": {"a": 3.322, "b": 4.261, "c": 10.433}, "sites": [["Sr", "2a", 0, 0, 0], ["Zn", "4i", 0, 0, 0.3119], ["O", "2c", 0.5, 0.5, 0], ["O", "4j", 0.5, 0, 0.1986]], "relaxed_in": "r²SCAN", "starting_structure": "a calculated one from the Open Quantum Materials Database"}, "ground_state": {"method": "r²SCAN", "program": "our DFT code", "energy_above_hull_meV_per_atom": 33, "magnetic_order": "none"}, "notes_on_the_results": {"notes": ["As the Fermi level rises through the gap, the defect's charge goes from +1 to 0. (+1/0) lies 1.11 eV above the valence-band top and 1.88 eV below the conduction-band bottom. No negative state was found to be stable in the gap.", "Counting from the valence-band top, the study from r²SCAN's energies, in the same gap, has (+2/+1) at 0.57 eV; (+1/0) at 1.57 eV.", "At a charge of +1, with four unpaired electrons and 79% of the atoms' spin on one Co, it has 5 O at 1.81 to 2.07 Å, where Zn had 5 O at 1.96 to 2.13 Å. At a charge of 0, with three unpaired electrons and 91% of the atoms' spin on one Co, it has 5 O at 1.96 to 2.20 Å, where Zn had 5 O at 1.96 to 2.13 Å.", "In HSE06 some of the charge is in a band at a charge of +3, so that state is left out.", "In r²SCAN another spin lay about as low at a charge of +1. The hybrid may not have been run with that spin, so such a charge may be more stable than it seems here.", "HSE06 often makes so wide a gap too narrow, by a few tenths of an eV or, in the widest, by over 2 eV, so levels may lie further from one edge or both than is given, and one just inside the true gap may be missed."]}, "run_times": {"this_property": ["Our DFT code, r²SCAN single point (6 atoms, 144 k-points): 5 s on 4 vCPUs (AMD EPYC).", "Our DFT code, HSE06 single point with band energies (6 atoms, 144 k-points, bands at 1 k-point): 15 s on 16 vCPUs (AMD EPYC).", "Our DFT code, r²SCAN single point with band energies (6 atoms, 243 k-points, bands at 4 k-points): 7 s on 4 vCPUs (AMD EPYC).", "Our DFT code, r²SCAN DFPT Γ-point phonons, permittivity and Born charges with their ground state (6 atoms, 200 k-points, further k-points of its own for the field's response): 13 s on 16 vCPUs (AMD EPYC).", "pydefect, finite-size charge corrections, 33 runs: 2 to 3 s each on 4 vCPUs, summing to 82 s.", "Its runs, timed or not, include those on the perfect crystal, and the semilocal search for the defect's structures."]}}